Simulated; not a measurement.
{"material": "Ti₃SiC₂ on H-terminated diamond(001)", "family": "contacts to diamond", "design": {"semiconductor": "diamond", "face": "(001)", "contact": "Ti3SiC2", "termination": "H"}, "name": "Ti₃SiC₂ on H-terminated diamond(001)", "semiconductor": "diamond", "semiconductor_face": "(001)", "contact": "Ti3SiC2", "contact_structure": "MAX phase", "contact_space_group": "P6_3/mmc", "spin": "none, so any magnetic order is left out", "terminating_element": "H", "segregated_element": null, "method": "Periodic cells of alternating semiconductor and contact, each with two interfaces and its own orientation of the contact, which takes the strain. The learned potential PET-MAD chose each cell's endings and arrangement. Our DFT code then relaxed all but the semiconductor's middle in r²SCAN (PAW, 480 eV). The shape in which the cell was searched couldn't hold the diamond's dimers in straight rows, so after its relaxation it was doubled, its dimers were aligned, and the potential and then r²SCAN relaxed it again, on the same k-points. A barrier joins r²SCAN's Fermi level to the bulk's HSE06 band edges through the electrostatic potential in that middle, with spin–orbit coupling in the valence edge. It and the interface energy are means of the cell's two interfaces. The interface energy is against the bulk semiconductor and the strained contact, whose strain energy is the learned potential's, at the chemical potentials given, which are in the middle of any range that is left free, and against the pure element for any added atoms. That with no reservoir has each cell at the potentials that favour it least, of those that the two crystals allow. A relaxation has settled once its forces are under 0.12 eV/Å and the next step promises under 0.03 eV, or once they are under 0.35 eV/Å and two steps have gained under 0.03 eV.", "check_against_measurements": {"summary": "This method failed its comparison with measurements on such contacts. Against published hole barriers of 38 contacts on bare or terminated diamond, it was 0.62 eV off (root mean square), and 0.31 eV too high on average. The difference between two contacts or terminations was 0.66 eV off, which ties with the 0.67 eV of predicting none. Compounds and interface energies are unchecked. That comparison came before terminated faces were made to keep their order, and a rerun of most of those cases was no better. The calculated gap is 5.30 eV, against a measured 5.47 (as quoted by Baumann and Nemanich, Journal of Applied Physics 83, 2072, 1998). So these values are this method's, and aren't known to be a real contact's.", "properties": {}}, "notes": ["with one cell, the barrier is that of the arrangement found, and another search could give a different one", "every interface is clean and at 0 K; the search lets the outer 3 to 4 Å of each crystal mix, which for a reactive metal can take up most or all of the contact, as that may be only 11 Å thick", "the search is short and can miss the lowest arrangement, and the barriers have no image lowering or band bending", "the k-mesh is shifted to leave out the zone's centre, so states at a band's very edge aren't sampled; a negative barrier means that the Fermi level lies in the band, and its size is rough", "VASP supplied the band edges' small steps from the k-mesh to the true extrema, and the spin–orbit shift", "each face has one terminating atom for each of its outer atoms, and the search favoured arrangements that keep that layer on it under the contact"], "caution": "Some of these results are doubtful; see the notes after them.", "electron_barrier_eV": 4.99, "hole_barrier_eV": 0.3, "hse06_band_gap_eV": 5.3, "interface_energy_J_per_m2": 0.64, "interface_energy_with_no_reservoir_J_per_m2": 3.72, "values_are": "means over the cells", "cells_without_a_result": 0, "barrier_standard_error_eV": 0.19, "barrier_standard_error_is": "from the difference between a cell's two interfaces", "chemical_potentials_against_the_elements_eV": {"C": 0.0, "Ti": -0.97, "Si": -2.92}, "cells": [{"contact_face": "(0001)", "contact_strains_percent": [-1.5, -5.2], "area_angstrom2": 76.1, "formula": "C256H24Si10Ti60", "electron_barrier_eV": 4.99, "hole_barrier_eV": 0.3, "interface_energy_J_per_m2": 0.64, "rough_electron_barriers_at_the_semiconductors_upper_and_lower_faces_from_the_field_in_its_middle_eV": [4.81, 5.18], "k_mesh": [6, 2, 1], "largest_force_eV_per_angstrom": 0.377, "relaxation_settled": false, "thickest_mixed_layer_angstrom": 0.0, "contact_atoms": 110, "contact_atoms_over_3.6_angstrom_from_the_semiconductors": 110, "structure_from_the_learned_potential": {"lattice_angstrom": [[-5.035, 0.0, 0.0], [-5.035, -15.106, 0.0], [-3.772, -1.245, 36.826]], "species": ["Ti", "Ti", "Ti", "Ti", "Ti", "C", "C", "C", "C", "C", "Ti", "Ti", "Ti", "Ti", "Ti", "H", "H", "H", "H", "H", "H", "C", "C", "C", "C", "C", "C", "C", "C", "C", "C", "C", "C", "C", "C", "C", "C", "C", "C", "C", "C", "C", "C", "C", "C", "C", "C", "C", "C", "C", "C", "C", "C", "C", "C", "C", "C", "C", "C", "C", "C", "C", "C", "C", "C", "C", "C", "C", "C", "C", "C", "C", "C", "C", "C", "C", "C", "C", "C", "C", "C", "C", "C", "C", "C", "C", "C", "C", "C", "C", "C", "C", "C", "C", "C", "C", "C", "C", "C", "C", "C", "C", "C", "C", "C", "C", "C", "C", "C", "C", "C", "C", "C", "C", "C", "C", "C", "C", "C", "C", "C", "C", "C", "C", "C", "C", "C", "C", "C", "H", "H", "H", "H", "H", "H", "Ti", "Ti", "Ti", "Ti", "Ti", "C", "C", "C", "C", "C", "Ti", "Ti", "Ti", "Ti", "Ti", "C", "C", "C", "C", "C", "Ti", "Ti", "Ti", "Ti", "Ti", "Si", "Si", "Si", "Si", "Si", "Ti", "Ti", "Ti", "Ti", "Ti", "C", "C", "C", "C", "C", "Ti", "Ti", "Ti", "Ti", "Ti", "C", "C", "C", "C", "C", "Ti", "Ti", "Ti", "Ti", "Ti", "H", "H", "H", "H", "H", "H", "C", "C", "C", "C", "C", "C", "C", "C", "C", "C", "C", "C", "C", "C", "C", "C", "C", "C", "C", "C", "C", "C", "C", "C", "C", "C", "C", "C", "C", "C", "C", "C", "C", "C", "C", "C", "C", "C", "C", "C", "C", "C", "C", "C", "C", "C", "C", "C", "C", "C", "C", "C", "C", "C", "C", "C", "C", "C", "C", "C", "C", "C", "C", "C", "C", "C", "C", "C", "C", "C", "C", "C", "C", "C", "C", "C", "C", "C", "C", "C", "C", "C", "C", "C", "C", "C", "C", "C", "C", "C", "C", "C", "C", "C", "C", "C", "C", "C", "C", "C", "C", "C", "C", "C", "C", "C", "C", "C", "H", "H", "H", "H", "H", "H", "Ti", "Ti", "Ti", "Ti", "Ti", "C", "C", "C", "C", "C", "Ti", "Ti", "Ti", "Ti", "Ti", "C", "C", "C", "C", "C", "Ti", "Ti", "Ti", "Ti", "Ti", "Si", "Si", "Si", "Si", "Si", "Ti", "Ti", "Ti", "Ti", "Ti", "C", "C", "C", "C", "C"], "cartesian_positions_angstrom": [[-2.917, -5.037, -14.336], [-5.433, -3.526, -14.339], [-5.433, -6.547, -14.339], [-0.399, -0.503, -14.34], [-2.916, -2.017, -14.34], [-4.602, -5.038, -12.998], [-4.601, -2.015, -13.006], [-7.118, -6.547, -13.003], [-2.083, -0.507, -13.005], [-2.083, -3.528, -13.003], [-3.775, -3.522, -11.894], [-3.775, -6.552, -11.894], [-1.256, -2.016, -11.905], [-3.774, -0.505, -11.906], [-6.292, -5.036, -11.9], [-2.517, -5.037, -8.042], [-2.531, -2.526, -8.058], [0.007, 0.009, -8.057], [-5.003, -2.526, -8.059], [-2.534, 0.008, -8.06], [-5.028, -5.038, -8.045], [-2.962, -5.037, -7.046], [-4.584, -5.038, -7.048], [-4.579, -2.519, -7.052], [-4.592, 0.003, -7.055], [-2.959, -2.52, -7.054], [-2.969, 0.002, -7.057], [-2.611, -6.298, -6.237], [-4.941, -6.297, -6.238], [-4.938, -3.776, -6.24], [-2.61, -3.776, -6.238], [-2.606, -1.256, -6.245], [-4.944, -1.26, -6.242], [-3.775, -6.298, -5.255], [-3.774, -3.773, -5.255], [-3.773, -1.256, -5.257], [-1.258, -1.257, -5.425], [-6.293, -6.293, -5.424], [-1.255, -3.774, -5.427], [-3.777, -5.036, -4.406], [-3.777, -2.515, -4.408], [-3.777, -7.556, -4.408], [-1.259, -2.517, -4.498], [-3.777, 0.001, -4.405], [-6.294, -5.032, -4.498], [-5.036, -5.036, -3.561], [-5.036, -2.518, -3.561], [-2.518, -5.036, -3.561], [-2.518, -2.518, -3.561], [-2.518, 0.0, -3.561], [0.0, 0.0, -3.561], [-5.036, -3.777, -2.67], [-5.036, -1.259, -2.67], [-2.518, -3.777, -2.67], [-2.518, -1.259, -2.67], [-5.036, -6.294, -2.67], [-2.518, -6.294, -2.67], [-3.777, -6.294, -1.78], [-3.777, -3.777, -1.78], [-6.294, -6.294, -1.78], [-6.294, -3.777, -1.78], [-1.259, -1.259, -1.78], [-3.777, -1.259, -1.78], [-3.777, -5.036, -0.89], [-3.777, -2.518, -0.89], [-6.294, -5.036, -0.89], [-1.259, -2.518, -0.89], [-1.259, 0.0, -0.89], [-3.777, 0.0, -0.89], [-2.518, -7.553, 0.0], [-2.518, -5.036, 0.0], [-5.036, -7.553, 0.0], [-5.036, -5.036, 0.0], [-5.036, -2.518, 0.0], [-2.518, -2.518, 0.0], [-2.518, -6.294, 0.89], [-2.518, -3.777, 0.89], [-5.036, -6.294, 0.89], [-5.036, -3.777, 0.89], [-5.036, -1.259, 0.89], [-2.518, -1.259, 0.89], [-3.777, -1.259, 1.78], [-6.294, -6.294, 1.78], [-1.259, -1.259, 1.78], [-3.777, -6.294, 1.78], [-3.777, -3.777, 1.78], [-1.259, -3.777, 1.78], [-6.294, -7.553, 2.67], [-6.294, -5.036, 2.67], [-3.777, -7.553, 2.67], [-3.777, -5.036, 2.67], [-3.777, -2.518, 2.67], [-1.259, -2.518, 2.67], [-2.518, -2.518, 3.561], [-5.036, -7.553, 3.561], [-5.036, -2.518, 3.561], [-2.518, -7.553, 3.561], [-2.518, -5.036, 3.561], [-5.036, -5.036, 3.561], [-2.512, -3.775, 4.45], [-2.504, -1.261, 4.448], [-5.044, -3.775, 4.447], [-5.043, -1.26, 4.447], [-2.511, -6.294, 4.451], [-5.043, -6.294, 4.448], [-3.779, -6.294, 5.292], [-3.78, -3.776, 5.292], [-1.257, -1.261, 5.385], [-6.297, -3.775, 5.385], [-3.775, -1.258, 5.287], [-6.295, -6.296, 5.385], [-3.78, -5.034, 6.137], [-1.257, 0.0, 6.31], [-3.772, -2.516, 6.137], [-1.26, -2.518, 6.317], [-6.297, -5.037, 6.314], [-6.299, -7.555, 6.315], [-2.608, -2.52, 7.132], [-4.948, -2.512, 7.126], [-2.613, -5.035, 7.126], [-4.949, -5.033, 7.128], [-2.608, -0.002, 7.124], [0.089, -0.0, 7.121], [-2.968, -6.295, 7.922], [-2.972, -1.258, 7.924], [-4.583, -3.77, 7.921], [0.451, -1.253, 7.92], [-2.973, -3.78, 7.924], [-4.583, -6.296, 7.922], [-2.524, -6.294, 8.965], [-5.049, -3.8, 8.944], [-2.499, -1.219, 8.946], [-5.051, -1.292, 8.95], [-2.524, -3.734, 8.961], [-5.05, -6.293, 8.942], [-5.043, -6.285, 11.067], [-2.494, -1.748, 11.056], [-5.043, -3.272, 11.049], [-5.038, -0.243, 11.03], [-7.528, -4.775, 11.029], [-5.859, -4.775, 12.159], [-5.849, -1.752, 12.149], [-3.341, -0.248, 12.138], [-3.336, -3.27, 12.126], [-8.368, -6.287, 12.128], [-6.688, -3.264, 13.461], [-4.167, -1.754, 13.456], [-1.649, -0.243, 13.46], [-4.165, -4.774, 13.453], [-6.689, -6.285, 13.463], [-7.518, -4.775, 14.776], [-5.0, -3.265, 14.774], [-2.482, -1.754, 14.776], [-4.999, -0.244, 14.775], [-4.999, -6.286, 14.773], [-5.826, -4.774, 15.908], [-3.309, -3.264, 15.91], [-5.826, -1.753, 15.909], [-3.308, -0.242, 15.91], [-8.345, -6.285, 15.91], [-6.645, -6.286, 17.976], [-4.129, -4.776, 17.976], [-6.645, -3.265, 17.976], [-4.127, -1.753, 17.976], [-1.61, -0.242, 17.976], [-5.834, -4.771, 20.04], [-3.317, -3.26, 20.039], [-5.834, -1.75, 20.039], [-3.317, -0.239, 20.041], [-8.352, -6.282, 20.04], [-7.522, -4.773, 21.181], [-5.004, -3.262, 21.179], [-2.486, -1.751, 21.18], [-5.005, -0.24, 21.182], [-5.004, -6.284, 21.18], [-5.435, -12.59, -14.333], [-7.951, -11.08, -14.337], [-7.951, -14.1, -14.337], [-2.916, -8.057, -14.34], [-5.434, -9.57, -14.34], [-7.118, -12.591, -12.994], [-7.119, -9.568, -13.005], [-9.636, -14.1, -13.0], [-4.601, -8.06, -13.006], [-4.601, -11.081, -13.0], [-6.293, -11.072, -11.889], [-6.293, -14.107, -11.889], [-3.774, -9.567, -11.906], [-6.292, -8.057, -11.906], [-8.809, -12.59, -11.9], [-5.03, -12.588, -8.05], [-5.031, -10.079, -8.061], [-2.54, -7.544, -8.06], [-7.571, -10.081, -8.058], [-5.009, -7.546, -8.063], [-7.583, -12.589, -8.05], [-4.597, -12.588, -7.05], [-8.017, -12.589, -7.05], [-8.007, -10.074, -7.056], [-8.003, -7.55, -7.055], [-4.594, -10.074, -7.059], [-4.586, -7.552, -7.055], [-4.945, -13.846, -6.238], [-7.653, -13.845, -6.243], [-7.652, -11.333, -6.243], [-4.945, -11.329, -6.239], [-4.947, -8.812, -6.245], [-7.645, -8.812, -6.245], [-6.301, -13.844, -5.427], [-6.301, -11.329, -5.426], [-6.297, -8.811, -5.427], [-3.778, -8.814, -5.258], [-8.814, -13.847, -5.254], [-3.778, -11.33, -5.255], [-6.294, -12.587, -4.499], [-6.294, -10.069, -4.499], [-6.294, -15.103, -4.499], [-3.777, -10.072, -4.406], [-6.294, -7.552, -4.498], [-8.812, -12.588, -4.404], [-7.553, -12.589, -3.561], [-7.553, -10.071, -3.561], [-5.035, -12.589, -3.561], [-5.035, -10.071, -3.561], [-5.035, -7.553, -3.561], [-2.518, -7.553, -3.561], [-7.553, -11.33, -2.67], [-7.553, -8.812, -2.67], [-5.035, -11.33, -2.67], [-5.035, -8.812, -2.67], [-7.553, -13.848, -2.67], [-5.035, -13.848, -2.67], [-6.294, -13.848, -1.78], [-6.294, -11.33, -1.78], [-8.812, -13.848, -1.78], [-8.812, -11.33, -1.78], [-3.777, -8.812, -1.78], [-6.294, -8.812, -1.78], [-6.294, -12.589, -0.89], [-6.294, -10.071, -0.89], [-8.812, -12.589, -0.89], [-3.777, -10.071, -0.89], [-3.777, -7.553, -0.89], [-6.294, -7.553, -0.89], [-5.035, -15.106, 0.0], [-5.035, -12.589, 0.0], [-7.553, -15.106, 0.0], [-7.553, -12.589, 0.0], [-7.553, -10.071, 0.0], [-5.035, -10.071, 0.0], [-5.035, -13.848, 0.89], [-5.035, -11.33, 0.89], [-7.553, -13.848, 0.89], [-7.553, -11.33, 0.89], [-7.553, -8.812, 0.89], [-5.035, -8.812, 0.89], [-6.294, -8.812, 1.78], [-8.812, -13.848, 1.78], [-3.777, -8.812, 1.78], [-6.294, -13.848, 1.78], [-6.294, -11.33, 1.78], [-3.777, -11.33, 1.78], [-8.812, -15.106, 2.67], [-8.812, -12.589, 2.67], [-6.294, -15.106, 2.67], [-6.294, -12.589, 2.67], [-6.294, -10.071, 2.67], [-3.777, -10.071, 2.67], [-5.035, -10.071, 3.561], [-7.553, -15.106, 3.561], [-7.553, -10.071, 3.561], [-5.035, -15.106, 3.561], [-5.035, -12.589, 3.561], [-7.553, -12.589, 3.561], [-5.041, -11.329, 4.447], [-5.048, -8.814, 4.448], [-7.539, -11.328, 4.448], [-7.549, -8.813, 4.45], [-5.041, -13.848, 4.449], [-7.54, -13.848, 4.448], [-6.294, -13.85, 5.379], [-6.292, -11.332, 5.384], [-3.783, -8.812, 5.291], [-8.809, -11.33, 5.288], [-6.3, -8.816, 5.386], [-8.808, -13.847, 5.284], [-6.291, -12.593, 6.308], [-3.781, -7.554, 6.137], [-6.296, -10.074, 6.316], [-3.777, -10.071, 6.137], [-8.809, -12.588, 6.134], [-8.81, -15.106, 6.134], [-4.95, -10.076, 7.128], [-7.646, -10.069, 7.131], [-4.946, -12.589, 7.121], [-7.642, -12.587, 7.123], [-4.95, -7.558, 7.128], [-2.615, -7.556, 7.127], [-4.585, -13.848, 7.922], [-4.586, -8.82, 7.924], [-8.005, -11.331, 7.924], [-2.976, -8.811, 7.923], [-4.583, -11.336, 7.918], [-8.006, -13.847, 7.927], [-5.037, -13.849, 8.961], [-7.533, -11.367, 8.946], [-5.048, -8.788, 8.949], [-7.564, -8.851, 8.961], [-5.046, -11.297, 8.949], [-7.554, -13.843, 8.954], [-7.534, -13.838, 11.075], [-5.043, -9.296, 11.053], [-7.529, -10.821, 11.053], [-7.528, -7.793, 11.028], [-10.074, -12.328, 11.032], [-8.376, -12.325, 12.138], [-8.37, -9.304, 12.126], [-5.859, -7.799, 12.16], [-5.85, -10.822, 12.149], [-10.881, -13.841, 12.151], [-9.202, -10.816, 13.456], [-6.688, -9.306, 13.461], [-4.165, -7.796, 13.454], [-6.685, -12.327, 13.46], [-9.202, -13.838, 13.46], [-10.034, -12.328, 14.775], [-7.518, -10.818, 14.776], [-5.0, -9.307, 14.774], [-7.518, -7.797, 14.776], [-7.516, -13.839, 14.775], [-8.344, -12.328, 15.91], [-5.826, -10.817, 15.909], [-8.345, -9.307, 15.91], [-5.826, -7.796, 15.908], [-10.861, -13.838, 15.909], [-9.163, -13.839, 17.977], [-6.646, -12.329, 17.976], [-9.163, -10.819, 17.976], [-6.644, -9.306, 17.976], [-4.129, -7.796, 17.976], [-8.352, -12.325, 20.041], [-5.834, -10.814, 20.039], [-8.352, -9.303, 20.039], [-5.834, -7.792, 20.04], [-10.87, -13.835, 20.041], [-10.04, -12.326, 21.182], [-7.522, -10.816, 21.18], [-5.004, -9.305, 21.179], [-7.522, -7.794, 21.18], [-7.522, -13.837, 21.182]]}, "structure_relaxed_in_r2scan": {"lattice_angstrom": [[-5.035, 0.0, 0.0], [-5.035, -15.106, 0.0], [-3.736, -1.277, 37.589]], "species": ["Ti", "Ti", "Ti", "Ti", "Ti", "C", "C", "C", "C", "C", "Ti", "Ti", "Ti", "Ti", "Ti", "H", "H", "H", "H", "H", "H", "C", "C", "C", "C", "C", "C", "C", "C", "C", "C", "C", "C", "C", "C", "C", "C", "C", "C", "C", "C", "C", "C", "C", "C", "C", "C", "C", "C", "C", "C", "C", "C", "C", "C", "C", "C", "C", "C", "C", "C", "C", "C", "C", "C", "C", "C", "C", "C", "C", "C", "C", "C", "C", "C", "C", "C", "C", "C", "C", "C", "C", "C", "C", "C", "C", "C", "C", "C", "C", "C", "C", "C", "C", "C", "C", "C", "C", "C", "C", "C", "C", "C", "C", "C", "C", "C", "C", "C", "C", "C", "C", "C", "C", "C", "C", "C", "C", "C", "C", "C", "C", "C", "C", "C", "C", "C", "C", "C", "H", "H", "H", "H", "H", "H", "Ti", "Ti", "Ti", "Ti", "Ti", "C", "C", "C", "C", "C", "Ti", "Ti", "Ti", "Ti", "Ti", "C", "C", "C", "C", "C", "Ti", "Ti", "Ti", "Ti", "Ti", "Si", "Si", "Si", "Si", "Si", "Ti", "Ti", "Ti", "Ti", "Ti", "C", "C", "C", "C", "C", "Ti", "Ti", "Ti", "Ti", "Ti", "C", "C", "C", "C", "C", "Ti", "Ti", "Ti", "Ti", "Ti", "H", "H", "H", "H", "H", "H", "C", "C", "C", "C", "C", "C", "C", "C", "C", "C", "C", "C", "C", "C", "C", "C", "C", "C", "C", "C", "C", "C", "C", "C", "C", "C", "C", "C", "C", "C", "C", "C", "C", "C", "C", "C", "C", "C", "C", "C", "C", "C", "C", "C", "C", "C", "C", "C", "C", "C", "C", "C", "C", "C", "C", "C", "C", "C", "C", "C", "C", "C", "C", "C", "C", "C", "C", "C", "C", "C", "C", "C", "C", "C", "C", "C", "C", "C", "C", "C", "C", "C", "C", "C", "C", "C", "C", "C", "C", "C", "C", "C", "C", "C", "C", "C", "C", "C", "C", "C", "C", "C", "C", "C", "C", "C", "C", "C", "H", "H", "H", "H", "H", "H", "Ti", "Ti", "Ti", "Ti", "Ti", "C", "C", "C", "C", "C", "Ti", "Ti", "Ti", "Ti", "Ti", "C", "C", "C", "C", "C", "Ti", "Ti", "Ti", "Ti", "Ti", "Si", "Si", "Si", "Si", "Si", "Ti", "Ti", "Ti", "Ti", "Ti", "C", "C", "C", "C", "C"], "cartesian_positions_angstrom": [[-2.886, -5.007, -14.231], [-5.402, -3.496, -14.23], [-5.401, -6.518, -14.23], [-0.366, -0.475, -14.23], [-2.886, -1.986, -14.231], [-4.565, -5.009, -12.893], [-4.565, -1.987, -12.893], [-7.084, -6.519, -12.894], [-2.048, -0.477, -12.895], [-2.049, -3.498, -12.894], [-3.735, -3.499, -11.806], [-3.735, -6.519, -11.805], [-1.217, -1.987, -11.808], [-3.734, -0.477, -11.807], [-6.253, -5.009, -11.81], [-2.543, -5.032, -8.056], [-2.539, -2.516, -8.068], [0.028, 0.001, -8.058], [-5.018, -2.512, -8.056], [-2.531, 0.003, -8.065], [-5.015, -5.034, -8.059], [-2.966, -5.033, -7.048], [-4.588, -5.035, -7.052], [-4.589, -2.514, -7.05], [-4.581, 0.004, -7.051], [-2.966, -2.512, -7.06], [-2.959, 0.003, -7.058], [-2.61, -6.295, -6.242], [-4.949, -6.291, -6.243], [-4.944, -3.776, -6.243], [-2.609, -3.769, -6.247], [-2.608, -1.256, -6.245], [-4.946, -1.254, -6.241], [-3.78, -6.292, -5.256], [-3.775, -3.775, -5.257], [-3.776, -1.258, -5.254], [-1.261, -1.259, -5.431], [-6.298, -6.293, -5.43], [-1.261, -3.771, -5.435], [-3.777, -5.033, -4.406], [-3.776, -2.518, -4.406], [-3.777, -7.549, -4.405], [-1.259, -2.517, -4.501], [-3.777, -0.001, -4.403], [-6.293, -5.03, -4.505], [-5.036, -5.036, -3.561], [-5.036, -2.518, -3.561], [-2.518, -5.036, -3.561], [-2.518, -2.518, -3.561], [-2.518, 0.0, -3.561], [0.0, 0.0, -3.561], [-5.036, -3.777, -2.67], [-5.036, -1.259, -2.67], [-2.518, -3.777, -2.67], [-2.518, -1.259, -2.67], [-5.036, -6.294, -2.67], [-2.518, -6.294, -2.67], [-3.777, -6.294, -1.78], [-3.777, -3.777, -1.78], [-6.294, -6.294, -1.78], [-6.294, -3.777, -1.78], [-1.259, -1.259, -1.78], [-3.777, -1.259, -1.78], [-3.777, -5.036, -0.89], [-3.777, -2.518, -0.89], [-6.294, -5.036, -0.89], [-1.259, -2.518, -0.89], [-1.259, 0.0, -0.89], [-3.777, 0.0, -0.89], [-2.518, -7.553, 0.0], [-2.518, -5.036, 0.0], [-5.036, -7.553, 0.0], [-5.036, -5.036, 0.0], [-5.036, -2.518, 0.0], [-2.518, -2.518, 0.0], [-2.518, -6.294, 0.89], [-2.518, -3.777, 0.89], [-5.036, -6.294, 0.89], [-5.036, -3.777, 0.89], [-5.036, -1.259, 0.89], [-2.518, -1.259, 0.89], [-3.777, -1.259, 1.78], [-6.294, -6.294, 1.78], [-1.259, -1.259, 1.78], [-3.777, -6.294, 1.78], [-3.777, -3.777, 1.78], [-1.259, -3.777, 1.78], [-6.294, -7.553, 2.67], [-6.294, -5.036, 2.67], [-3.777, -7.553, 2.67], [-3.777, -5.036, 2.67], [-3.777, -2.518, 2.67], [-1.259, -2.518, 2.67], [-2.518, -2.518, 3.561], [-5.036, -7.553, 3.561], [-5.036, -2.518, 3.561], [-2.518, -7.553, 3.561], [-2.518, -5.036, 3.561], [-5.036, -5.036, 3.561], [-2.516, -3.775, 4.451], [-2.506, -1.259, 4.45], [-5.051, -3.777, 4.451], [-5.044, -1.258, 4.45], [-2.512, -6.294, 4.451], [-5.047, -6.294, 4.451], [-3.78, -6.29, 5.296], [-3.784, -3.774, 5.295], [-1.257, -1.257, 5.394], [-6.3, -3.774, 5.395], [-3.775, -1.255, 5.294], [-6.296, -6.294, 5.395], [-3.785, -5.032, 6.146], [-1.256, 0.001, 6.323], [-3.781, -2.515, 6.144], [-1.262, -2.515, 6.323], [-6.3, -5.034, 6.324], [-6.303, -7.554, 6.324], [-2.611, -2.516, 7.128], [-4.95, -2.516, 7.135], [-2.613, -5.035, 7.126], [-4.952, -5.032, 7.137], [-2.603, 0.004, 7.135], [0.09, 0.002, 7.13], [-2.976, -6.293, 7.928], [-2.971, -1.257, 7.937], [-4.587, -3.774, 7.943], [0.442, -1.257, 7.94], [-2.966, -3.775, 7.933], [-4.597, -6.293, 7.943], [-2.564, -6.294, 8.941], [-4.996, -3.761, 8.961], [-2.559, -1.265, 8.953], [-5.014, -1.253, 8.951], [-2.555, -3.786, 8.947], [-5.004, -6.292, 8.96], [-4.955, -6.283, 11.938], [-2.431, -1.752, 11.94], [-4.956, -3.26, 11.938], [-4.956, -0.239, 11.946], [-7.471, -4.771, 11.946], [-5.785, -4.775, 13.034], [-5.784, -1.754, 13.038], [-3.265, -0.243, 13.033], [-3.268, -3.263, 13.034], [-8.304, -6.286, 13.036], [-6.623, -3.263, 14.37], [-4.102, -1.752, 14.369], [-1.588, -0.242, 14.371], [-4.104, -4.773, 14.368], [-6.624, -6.284, 14.371], [-7.456, -4.774, 15.66], [-4.935, -3.263, 15.656], [-2.42, -1.753, 15.66], [-4.934, -0.242, 15.657], [-4.935, -6.285, 15.656], [-5.766, -4.773, 16.788], [-3.248, -3.262, 16.8], [-5.765, -1.752, 16.789], [-3.247, -0.241, 16.8], [-8.284, -6.284, 16.799], [-6.557, -6.283, 18.864], [-4.084, -4.773, 18.864], [-6.557, -3.262, 18.864], [-4.083, -1.752, 18.864], [-1.522, -0.24, 18.864], [-5.765, -4.773, 20.943], [-3.247, -3.262, 20.932], [-5.765, -1.752, 20.942], [-3.246, -0.241, 20.932], [-8.282, -6.284, 20.932], [-7.455, -4.774, 22.07], [-4.934, -3.264, 22.072], [-2.419, -1.753, 22.07], [-4.934, -0.242, 22.072], [-4.934, -6.285, 22.073], [-5.402, -12.56, -14.231], [-7.921, -11.05, -14.232], [-7.921, -14.071, -14.232], [-2.886, -8.028, -14.231], [-5.402, -9.54, -14.23], [-7.084, -12.562, -12.895], [-7.084, -9.54, -12.895], [-9.601, -14.072, -12.894], [-4.565, -8.029, -12.893], [-4.566, -11.051, -12.893], [-6.254, -11.052, -11.809], [-6.253, -14.072, -11.81], [-3.734, -9.541, -11.808], [-6.253, -8.031, -11.809], [-8.77, -12.562, -11.808], [-5.008, -12.587, -8.056], [-5.014, -10.067, -8.061], [-2.556, -7.549, -8.062], [-7.576, -10.075, -8.058], [-5.025, -7.551, -8.066], [-7.566, -12.588, -8.062], [-4.583, -12.587, -7.049], [-7.996, -12.589, -7.056], [-7.998, -10.071, -7.051], [-8.013, -7.552, -7.051], [-4.586, -10.069, -7.052], [-4.6, -7.55, -7.056], [-4.94, -13.845, -6.239], [-7.642, -13.846, -6.242], [-7.64, -11.332, -6.242], [-4.939, -11.327, -6.24], [-4.949, -8.812, -6.242], [-7.644, -8.808, -6.24], [-6.291, -13.852, -5.431], [-6.289, -11.328, -5.431], [-6.296, -8.808, -5.426], [-3.778, -8.807, -5.253], [-8.807, -13.85, -5.252], [-3.772, -11.33, -5.252], [-6.297, -12.59, -4.507], [-6.294, -10.07, -4.502], [-6.293, -15.109, -4.501], [-3.778, -10.069, -4.407], [-6.296, -7.548, -4.499], [-8.811, -12.59, -4.406], [-7.553, -12.589, -3.561], [-7.553, -10.071, -3.561], [-5.035, -12.589, -3.561], [-5.035, -10.071, -3.561], [-5.035, -7.553, -3.561], [-2.518, -7.553, -3.561], [-7.553, -11.33, -2.67], [-7.553, -8.812, -2.67], [-5.035, -11.33, -2.67], [-5.035, -8.812, -2.67], [-7.553, -13.848, -2.67], [-5.035, -13.848, -2.67], [-6.294, -13.848, -1.78], [-6.294, -11.33, -1.78], [-8.812, -13.848, -1.78], [-8.812, -11.33, -1.78], [-3.777, -8.812, -1.78], [-6.294, -8.812, -1.78], [-6.294, -12.589, -0.89], [-6.294, -10.071, -0.89], [-8.812, -12.589, -0.89], [-3.777, -10.071, -0.89], [-3.777, -7.553, -0.89], [-6.294, -7.553, -0.89], [-5.035, -15.106, 0.0], [-5.035, -12.589, 0.0], [-7.553, -15.106, 0.0], [-7.553, -12.589, 0.0], [-7.553, -10.071, 0.0], [-5.035, -10.071, 0.0], [-5.035, -13.848, 0.89], [-5.035, -11.33, 0.89], [-7.553, -13.848, 0.89], [-7.553, -11.33, 0.89], [-7.553, -8.812, 0.89], [-5.035, -8.812, 0.89], [-6.294, -8.812, 1.78], [-8.812, -13.848, 1.78], [-3.777, -8.812, 1.78], [-6.294, -13.848, 1.78], [-6.294, -11.33, 1.78], [-3.777, -11.33, 1.78], [-8.812, -15.106, 2.67], [-8.812, -12.589, 2.67], [-6.294, -15.106, 2.67], [-6.294, -12.589, 2.67], [-6.294, -10.071, 2.67], [-3.777, -10.071, 2.67], [-5.035, -10.071, 3.561], [-7.553, -15.106, 3.561], [-7.553, -10.071, 3.561], [-5.035, -15.106, 3.561], [-5.035, -12.589, 3.561], [-7.553, -12.589, 3.561], [-5.042, -11.33, 4.449], [-5.051, -8.811, 4.45], [-7.538, -11.33, 4.45], [-7.55, -8.813, 4.451], [-5.047, -13.848, 4.449], [-7.542, -13.847, 4.45], [-6.294, -13.847, 5.393], [-6.29, -11.33, 5.395], [-3.783, -8.806, 5.294], [-8.808, -11.325, 5.292], [-6.299, -8.815, 5.396], [-8.812, -13.843, 5.291], [-6.29, -12.59, 6.324], [-3.788, -7.548, 6.145], [-6.297, -10.074, 6.325], [-3.778, -10.066, 6.144], [-8.81, -12.584, 6.144], [-8.811, -15.102, 6.146], [-4.947, -10.071, 7.133], [-7.644, -10.07, 7.13], [-4.943, -12.588, 7.131], [-7.638, -12.589, 7.134], [-4.953, -7.553, 7.137], [-2.616, -7.553, 7.126], [-4.581, -13.847, 7.934], [-4.588, -8.812, 7.942], [-8.006, -11.33, 7.937], [-2.968, -8.812, 7.935], [-4.594, -11.329, 7.941], [-7.996, -13.846, 7.95], [-4.996, -13.848, 8.947], [-7.595, -11.319, 8.953], [-4.996, -8.826, 8.96], [-7.591, -8.804, 8.948], [-5.016, -11.336, 8.951], [-7.584, -13.846, 8.968], [-7.465, -13.836, 11.94], [-4.955, -9.307, 11.938], [-7.467, -10.815, 11.94], [-7.472, -7.796, 11.946], [-9.99, -12.328, 11.946], [-8.3, -12.329, 13.033], [-8.303, -9.308, 13.035], [-5.785, -7.797, 13.033], [-5.784, -10.818, 13.037], [-10.82, -13.839, 13.04], [-9.138, -10.817, 14.369], [-6.623, -9.305, 14.371], [-4.104, -7.796, 14.368], [-6.623, -12.326, 14.371], [-9.137, -13.838, 14.369], [-9.97, -12.327, 15.657], [-7.455, -10.816, 15.66], [-4.935, -9.306, 15.657], [-7.456, -7.795, 15.66], [-7.455, -13.838, 15.66], [-8.283, -12.326, 16.8], [-5.765, -10.816, 16.789], [-8.283, -9.304, 16.8], [-5.765, -7.794, 16.788], [-10.8, -13.837, 16.788], [-9.118, -13.837, 18.864], [-6.558, -12.326, 18.864], [-9.118, -10.815, 18.864], [-6.558, -9.304, 18.864], [-4.084, -7.793, 18.864], [-8.282, -12.326, 20.932], [-5.764, -10.816, 20.942], [-8.282, -9.305, 20.932], [-5.765, -7.794, 20.943], [-10.8, -13.837, 20.942], [-9.969, -12.327, 22.072], [-7.455, -10.816, 22.07], [-4.934, -9.306, 22.073], [-7.455, -7.795, 22.07], [-7.455, -13.838, 22.069]]}}], "notes_on_the_results": {"notes": ["the relaxation of cell 1 stopped before it had settled, so those values aren't a fully relaxed interface's", "at hole barriers under 0.59 eV the Fermi level is inside r²SCAN's own valence band, whose holes may hold the barrier up", "the search could add or remove atoms at the chemical potentials given, as if from a reservoir, and the interface energy includes what that gained; had the two crystals been their only source, with pure elements left over, the same cells would give 3.72 J/m², or less if those elements reacted in turn"]}, "run_times": ["structure search with the learned potential PET-MAD, 2 runs (175 to 253 atoms): 2,075 to 2,226 s each on 16 vCPUs (AMD EPYC).", "r²SCAN relaxation in our DFT code (175 atoms): 926 s on 16 vCPUs (AMD EPYC).", "relaxation with the learned potential PET-MAD (350 atoms): 67 s on 16 vCPUs (Intel Xeon).", "r²SCAN relaxation in our DFT code (350 atoms): 4,208 s on 16 vCPUs (Intel Xeon).", "r²SCAN single point in our DFT code (350 atoms): 892 s on 16 vCPUs (Intel Xeon)."]}